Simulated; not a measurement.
{"formula": "HfIrSb", "space_group": "F-43m", "property": "refractive index and optical absorption", "method": {"name": "r²SCAN by independent particles, moved to HSE06's gap, without excitons, local fields, phonons or spin–orbit coupling", "program": "dft", "known_error": "In our tests on 54 crystals with direct gaps over 1.2 eV, it missed the refractive index measured below the gap by 3% on average, while Abbe numbers were about a quarter too high, and absorption near the edge was often only half the measured."}, "notes": ["The onsets share the error of HSE06's gap. In our tests on nine compounds of Pd, Pt or Ir without moments, none an oxide, fluoride or chloride, HSE06 missed the measured gap by 0.3 eV on average, either way.", "The remaining notes are on the crystal's structure and ground state.", "The gap in r²SCAN is typically 20 to 30% too narrow, by our tests.", "With spin–orbit coupling a gap in r²SCAN is usually too narrow, so it needn't be nearer the real one than the gap without."], "caution": "Some of these results are doubtful; see the notes after them.", "structure": {"cell": {"a": 6.299}, "sites": [["Hf", "4a", 0, 0, 0], ["Ir", "4c", 0.25, 0.25, 0.25], ["Sb", "4b", 0.5, 0.5, 0.5]], "relaxed_in": "r²SCAN", "starting_structure": "a calculated one from the Open Quantum Materials Database"}, "values": {"refractive_index_at_long_wavelengths": 3.67, "electronic_permittivity": 13.5, "refractive_index_at_589_nm": 4.25, "abbe_number": null, "onset_of_direct_absorption_at_1_per_μm_eV": 1.72, "onset_above_band_gap_eV": 0.06, "onset_of_direct_absorption_at_10_per_μm_eV": 2.64, "direct_absorption_at_589_nm_per_μm": 4.4, "efficiency_of_an_ideal_solar_cell_0.5_μm_thick_by_direct_absorption_percent": 27.1}, "ground_state": {"method": "r²SCAN", "program": "dft", "energy_above_hull_meV_per_atom": 0, "magnetic_order": "none"}, "notes_on_the_results": {"notes": ["Every transition is moved up by 0.35 eV, which makes the least direct gap 1.66 eV, as in HSE06. That is also its band gap.", "The transition across r²SCAN's least direct gap, at Γ, is allowed: its Kane energy 2|p|²/m is 4.75 eV, as a mean over polarisations. That is summed over the 3 transitions within about 0.03 eV of the lowest.", "Up to 9 eV, the mean ε₂, smoothed, has peaks of 24 at 3.4 eV, 29 at 3.9 eV, 20 at 5.5 eV and 16 at 6.2 eV.", "Light of 589 nm lies above the direct gap, so the index there is the real part of a complex one, which we haven't tested and which can change fast with the wavelength. The index rises by 0.3593 from 656 to 486 nm, for an Abbe number of 9.1, which doesn't count, since the crystal absorbs at or near those wavelengths.", "Sunlight (AM1.5G) offers 23.6 mA/cm² above the band gap of 1.66 eV, of which a film 500 nm thick on a mirror, with no reflection at its front, absorbs 21.6. With only the radiative loss of a perfect absorber with that gap, a film's efficiency would be 27.1%.", "Spin–orbit coupling, which is left out, narrows the least direct gap by 0.15 eV, and may move the onsets by as much."]}, "run_times": {"this_property": ["HSE06 single point with band energies (3 atoms, 6×6×6 k-mesh, bands at 3 k-points): 16 s on 16 vCPUs (AMD EPYC).", "r²SCAN single point with independent-particle optics, 2 runs (3 atoms, 7×7×7 k-mesh): 8 s (1 k-point for the optics, 16 empty bands) and 21 s (23 empty bands) on 4 vCPUs (AMD EPYC).", "Together these used 6.2 vCPU-minutes."]}}